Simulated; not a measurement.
{"formula": "HfTaIr2", "space_group": "P4/mmm", "property": "plasma frequency and Fermi velocity", "method": {"name": "r²SCAN", "program": "The DFT code and BoltzTraP2 26.3.1", "known_error": "In our tests on 28 metals, its plasma frequencies missed the measured ones by 13% in the median and were mostly too high, most of all in the magnets Fe and FeSn, at 1.7 and 2.6 times the measured."}, "notes": ["BoltzTraP2 interpolated the bands from 693 irreducible k-points. The sums over the Fermi surface are at 300 K, without spin–orbit coupling. The plasma frequency is Drude's, unscreened. All electrons are taken to have one mean free path λ, which isn't calculated. Correlations that make electrons heavier are left out."], "values": {"plasma_frequency_eV": 6.07, "rms_fermi_velocity_1e5_m_per_s": 6.0, "resistivity_times_mean_free_path_1e-16_ohm_m2": 8.58, "lowest_plasma_frequency_eV": 5.34, "highest_plasma_frequency_eV": 6.41, "resistivity_times_mean_free_path_along_best_axis_1e-16_ohm_m2": 7.71, "resistivity_times_mean_free_path_along_worst_axis_1e-16_ohm_m2": 11.1}, "structure": {"cell": {"a": 2.969, "c": 7.503}, "sites": [["Hf", "1a", 0, 0, 0], ["Ta", "1b", 0, 0, 0.5], ["Ir", "2h", 0.5, 0.5, 0.2585]], "relaxed_in": "r²SCAN", "starting_structure": "a calculated one from the Alexandria database"}, "ground_state": {"method": "r²SCAN", "program": "dft", "energy_above_hull_meV_per_atom": 90, "magnetic_order": "none"}, "notes_on_the_results": {"notes": ["The plasma frequency is 6.41 eV in the ab plane and 5.34 along c, with a root mean square of 6.07. On their own k-mesh, these sums have 0.65 states per eV and atom at the Fermi level.", "The resistivity times λ is 7.71 × 10⁻¹⁶ Ω m² in the ab plane and 11.1 along c, with a harmonic mean of 8.58."]}, "run_times": {"this_property": ["r²SCAN single point with band energies, 5 runs (4 atoms, 726 k-points): from 9 s (bands at 320 k-points) to 23 s (bands at 693 k-points) on 4 vCPUs, summing to 67 s.", "BoltzTraP2, band interpolation and Boltzmann transport, 3 runs (4 atoms, 8 bands): from 13 s (115 irreducible k-points) to 22 s (693 irreducible k-points) on 4 vCPUs (AMD EPYC), summing to 52 s.", "Together these used 7.9 vCPU-minutes."]}}